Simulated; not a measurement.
{"formula": "Sr4Rh2ZrO9", "space_group": "P321", "property": "refractive index and optical absorption", "method": {"name": "r²SCAN by independent particles, moved to HSE06's gap, without excitons, local fields, phonons or spin–orbit coupling", "program": "dft", "known_error": "In our tests on 54 crystals with direct gaps over 1.2 eV, it missed the refractive index measured below the gap by 3% on average, while Abbe numbers were about a quarter too high, and absorption near the edge was often only half the measured."}, "notes": ["If this gap lies between the filled and the empty d levels of Rh, excitations within that shell can absorb light far below it.", "The onsets share the error of HSE06's gap. In our tests on 13 compounds of Ru, Rh or Os without moments, to which it gave under 2.3 eV, HSE06's gap was always wider than the measured one, by 0.35 eV on average.", "The remaining notes are on the crystal's structure and ground state.", "In our tests on compounds of Rh, Ir, Pd, Pt or Au with oxygen or a halogen, the gap in r²SCAN was typically 30 to 50% narrower than HSE06's, which may itself be too wide."], "caution": "Some of these results are doubtful; see the notes after them.", "values": {"refractive_index_at_long_wavelengths": 2.09, "electronic_permittivity": 4.36, "refractive_index_at_589_nm": 2.14, "refractive_index_at_589_nm_by_polarisation": {"across c": 2.06, "along c": 2.29}, "birefringence_at_long_wavelengths": 0.203, "birefringence_at_589_nm": 0.229, "abbe_number": 27, "onset_of_direct_absorption_at_1_per_μm_eV": 3.92, "onset_above_band_gap_eV": 0.05, "onset_of_direct_absorption_at_10_per_μm_eV": 4.18, "direct_absorption_at_589_nm_per_μm": 0, "efficiency_of_an_ideal_solar_cell_0.5_μm_thick_by_direct_absorption_percent": 0.1}, "structure": {"cell": {"a": 9.701, "c": 8.145}, "sites": [["Sr", "3e", 0.3693, 0, 0], ["Sr", "3f", 0.3209, 0, 0.5], ["Sr", "6g", 0.0367, 0.7003, 0.7469], ["Rh", "2c", 0, 0, 0.3333], ["Rh", "2d", "1/3", "2/3", 0.5703], ["Rh", "2d", "1/3", "2/3", 0.9037], ["Zr", "1a", 0, 0, 0], ["Zr", "2d", "1/3", "2/3", 0.24], ["O", "3f", 0.8431, 0, 0.5], ["O", "6g", 0.0032, 0.1656, 0.1736], ["O", "6g", 0.1611, 0.5155, 0.7369], ["O", "6g", 0.1782, 0.684, 0.0632], ["O", "6g", 0.1867, 0.6935, 0.4114]], "relaxed_in": "r²SCAN", "starting_structure": "a guess, made by putting other elements into another crystal's structure, and relaxing or resizing it with learned potentials"}, "ground_state": {"method": "r²SCAN", "program": "dft", "energy_above_hull_meV_per_atom": 0, "magnetic_order": "none"}, "notes_on_the_results": {"notes": ["Every transition is moved up by 1.50 eV, which makes the least direct gap 3.90 eV, as in HSE06. The band gap in HSE06 is 3.87 eV, and without phonons nothing is absorbed between the two.", "The transition across r²SCAN's least direct gap, at L, is weak: its Kane energy 2|p|²/m is 0.02 eV, as a mean over polarisations (0.02 across c and 0.04 along c). Several states lie at each end, and the Kane energy is summed over those at one end. The first transition at that point whose mean Kane energy is 1 eV or more lies 2.30 eV higher.", "The polarisations' onsets lie close together: their spread, from where one reaches 1 per μm to where all do, is 0.03 eV.", "Up to 11 eV, the mean ε₂, smoothed by 0.1 eV, has peaks of 0.96 at 4.2 eV, 2.2 at 5.4 eV, 7.1 at 6.6 eV and 5.2 at 7.9 eV.", "Spin–orbit coupling, which is left out, narrows the band gap by 0.06 eV, and may move the onsets by as much."]}, "run_times": {"this_property": ["HSE06 single point with band energies (48 atoms, 18 k-points, bands at 3 k-points): 74 s on 32 vCPUs (AMD EPYC).", "r²SCAN single point with independent-particle optics (48 atoms, 36 k-points, 457 bands, k·p interpolation between the k-points): 95 s on 16 vCPUs (AMD EPYC).", "r²SCAN single point with independent-particle optics (48 atoms, 36 k-points, 1 k-point for the optics, 173 empty bands): 59 s on 16 vCPUs (AMD EPYC).", "Together these used 81 vCPU-minutes."]}}